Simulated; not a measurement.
{"formula": "PdBrF", "space_group": "R-3m", "property": "refractive index and optical absorption", "method": {"name": "r²SCAN+rVV10 by independent particles, moved to HSE06's gap, without excitons, local fields, phonons or spin–orbit coupling", "program": "dft", "known_error": "In our tests on three crystals of molecules or rare-gas atoms the refractive index was 6 to 9% too high, partly because their relaxed cells are denser than the measured ones."}, "notes": ["The onsets rest on HSE06's gap, which is too narrow in such crystals, and leave out excitons, which lower a real edge and so take back much of that error, or reverse it. In our two tests, that gap lay 0.3 and 0.4 eV above the measured edge of absorption.", "The remaining notes are on the crystal's structure and ground state.", "Another structure of this formula may hold other molecules, as an isomer does, and then isn't a form of the same compound."], "caution": "Some of these results are doubtful; see the notes after them.", "structure": {"cell": {"a": 12.116, "c": 9.039}, "sites": [["Pd", "18h", 0.0906, 0.9094, 0.8599], ["Br", "18h", 0.0928, 0.9072, 0.2949], ["F", "18f", 0.2441, 0, 0]], "relaxed_in": "r²SCAN+rVV10", "starting_structure": "a calculated one, made by putting other elements into a structure from the Materials Project or the Crystallography Open Database and relaxing it with the learned potential PET-OMat"}, "values": {"refractive_index_at_long_wavelengths": 2.22, "electronic_permittivity": 4.95, "refractive_index_at_589_nm": 2.43, "refractive_index_at_589_nm_by_polarisation": {"across c": 2.5, "along c": 2.3}, "birefringence_at_long_wavelengths": 0.138, "birefringence_at_589_nm": 0.2, "abbe_number": null, "onset_of_direct_absorption_at_1_per_μm_eV": 2.6, "onset_above_band_gap_eV": 0.41, "onset_of_direct_absorption_at_10_per_μm_eV": 3.01, "direct_absorption_at_589_nm_per_μm": 0, "efficiency_of_an_ideal_solar_cell_0.5_μm_thick_by_direct_absorption_percent": 10.2}, "ground_state": {"method": "r²SCAN+rVV10", "program": "dft", "energy_above_hull_meV_per_atom": 64, "magnetic_order": "none"}, "notes_on_the_results": {"notes": ["Every transition is moved up by 1.33 eV, which makes the least direct gap 2.24 eV, as in HSE06. The band gap in HSE06 is 2.19 eV, and without phonons nothing is absorbed between the two.", "The transition across r²SCAN+rVV10's least direct gap, at Γ, is forbidden or nearly so: its Kane energy 2|p|²/m is under 0.01 eV. The first transition at that point whose mean Kane energy is 1 eV or more lies 3.06 eV higher.", "Direct absorption that is under 1 per μm, but can still matter in a thick piece, begins at the least direct gap of 2.24 eV.", "The polarisations' onsets lie close together: their spread, from where one reaches 1 per μm to where all do, is 0.02 eV.", "Up to 9 eV, the mean ε₂, smoothed by 0.1 eV, has peaks of 6.2 at 4.1 eV, 7.9 at 6.1 eV and 6.5 at 6.9 eV.", "The mean index rises by 0.2811 from 656 to 486 nm, for an Abbe number of 5.1, which doesn't count, since the crystal absorbs at or near those wavelengths.", "Sunlight (AM1.5G) offers 10.7 mA/cm² above the band gap of 2.19 eV, of which a film 500 nm thick on a mirror, with no reflection at its front, absorbs 5.9. With only the radiative loss of a perfect absorber with that gap, a film's efficiency would be 10.2%. That is as uncertain as the absorption near the edge.", "The shift exceeds the gap that it corrects, so the strength of the absorption near the edge is uncertain.", "Spin–orbit coupling, which is left out, narrows the band gap by 0.08 eV, and may move the onsets by as much.", "The remaining notes are on the crystal's structure and ground state.", "Started from a learned potential's guess instead, DFT relaxes the crystal into another form, with space group R-3m and 23.42 Å³ per atom, which is 16 meV per atom lower.", "Another structure of this formula, one from our own calculations in space group P3m1, lies 33 meV per atom below the crystal.", "In our tests on crystals of molecules, so narrow a gap in r²SCAN+rVV10 was typically 25 to 40% narrower than HSE06's."]}, "run_times": {"this_property": ["HSE06 single point with band energies (18 atoms, 54 k-points, bands at 3 k-points): 98 s on 16 vCPUs (Intel Xeon).", "r²SCAN+rVV10 single point with independent-particle optics (18 atoms, 100 k-points, 199 bands, k·p interpolation between the k-points): 2.8 min on 4 vCPUs (Intel Xeon).", "r²SCAN+rVV10 single point with independent-particle optics (18 atoms, 100 k-points, 1 k-point for the optics, 56 empty bands): 60 s on 4 vCPUs (Intel Xeon).", "Together these used 41 vCPU-minutes."]}}